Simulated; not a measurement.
{"what": "the Ge 2p and O 1s XPS lines at a defect", "defect": "a dangling bond on Ge, backed by three Ge", "place": "1.0 Å into the Ge from interface 1, Ge(111) under GeO₂", "stack": "GeO₂ on Ge(111)", "model": "The clean cell has 187 atoms and is 12.0 × 10.6 Å in the plane. It repeats 16 Å of Ge and 12 Å of amorphous GeO₂, with no vacuum. In the plane the Ge has r²SCAN's lattice constant (a = 5.677 Å). The film is one small, fully bonded network of about 3.7 g/cm³, which stands in for the glass. The channel's atoms with one, two and three bonds to O number 7, 0 and 1 at interface 1, and 7, 0 and 1 at interface 2. The cell is one of 48 networks that were annealed by switching bonds under a model of springs, with four H atoms on chosen sorts of site. The learned potential PET-MAD relaxed the lowest, and r²SCAN chose among eight for a low energy, a clean gap, a small field in the channel and a usual density. The cell was aged until 47 anneals and pushes with PET-MAD proposed nothing that r²SCAN put 0.01 eV lower. r²SCAN then relaxed its atoms and its period. A real interface has many local structures, and this is only one.", "method": "XPS binding energies by ΔSCF in VASP 6.6.1, with plane waves to 420 eV and PAW potentials, in the screened hybrid HSE06, the meta-GGA r²SCAN and the GGA PBEsol, each self-consistent. A binding energy is the total energy with one core electron taken from one atom, less the ground state's, with the atoms held. The valence electrons relax about the hole. The hole is spherical and has no spin, and the other core electrons are frozen, so there are no multiplets, spin–orbit splittings, satellites or widths. The structures were relaxed beforehand in our DFT code's HSE06. The runs have the one k-point (¼, ¼, ¼). The electron leaves the cell, and the hole's periodic images are removed by this study's own solution of Komsa and Pasquarello's model, with the layers' calculated optical permittivities. That leaves a lone hole at its nearest interface, with the thick layer on each side going on for ever, and with any layer of under 8.5 Å between them as it is. No layer has free carriers. The defect has the lowest form that a search found near its site, from starts that were built by rule or proposed by learned potentials. It's named as it was built, and its bonds show what it became. Only a few of the added and near atoms have a hole. Most near ones were picked for a bond to an added atom or for the largest change of their potential in our DFT code, so they aren't typical. Each charge has the spin that a search for lower electronic states found in our DFT code, and keeps it with the hole. Of the charges that stayed at the defect, those given are up to three that HSE06 has lowest as the Fermi level crosses the gap of Ge, with the one at its top, and the neutral one of a bare O vacancy. None under −4 was tried, and those over +4 only for some impurities and added protons. The defect's own images are removed by that model too, with static permittivities, and its cell is lined up with the clean stack at the far atoms. The PAW files are Ge_d_GW, H and O. VASP's warning from BRMIX comes once, as a charged cell's run starts from neutral atoms' densities, and is harmless there. Where mixing didn't settle, a run went on by direct minimisation, and any error from FEXCP is that first try's.", "known_errors": "Against measurements, this study's HSE06 values (r²SCAN's at metals) were off on average by 0.32 eV (28.4%) in 55 shifts of atoms at interfaces or defects (with the right sign in 50 of the 51 of 0.3 eV or more), 0.33 eV (12.1%) in 16 shifts between layers (with the right sign in 16 of the 16 of 0.3 eV or more) and 0.42 eV (42% of a typical shift of 1 eV) in 38 lines counted from another element's or from a metal's Fermi level. Our marks are 25% with nine right signs in ten for each of the first two groups, and 0.5 eV for the third. By those, the first misses. Without GeO₂'s values, whose miss led us to change Ge's PAW file, the first group was 0.29 eV (26.6%) off, and the first misses. 49 more measured values have no calculated one. A measured peak's assignment to a bonding is itself often inferred, and some were measured on another shell, as Ga's and Ge's 3d. Of the shifts in the first two groups, Ge's 5 were 0.70 eV (39%) off, too small; O's 12 were 0.50 eV (32.1%) off. As a test of the frozen core, HSE06's shifts between gas molecules were set against all-electron ΔSCF in PySCF: Ge 2p was, on average over 4 shifts, 0.04 eV (1%) too large; O 1s was, on average over 15 shifts, 0.02 eV (1%) off. In r²SCAN, a cell of twice the area moved six shifts in three clean stacks by up to 0.04 eV (4% of a shift of 1 eV), and a 4 × 4 mesh of k-points by up to 0.01. A shift between two layers includes this model's interface dipole. Its error can only be judged from the band offsets, which have the functional's own error too. In our DFT code's HSE06 its barrier for holes from Ge into amorphous GeO₂, as a mean over its interfaces, is 0.59 eV (15%) under the median of 3 laboratories' measurements, which span 0.9 eV. Over this study's defects the size checks average 0.02, 0.03 and 0.07 eV at charges 0, ±1 and ±2 (about 9, 3 and 6% of the initial-state changes), though far-reaching forms have none. At ±3 and ±4, where few have one, the correction for the defect's images averages 0.4 eV (25%). No higher charge has one, so those are the least sure. ", "notes": ["An unpaired electron splits the lines of the atoms that it lies on, and the values are of the mean.", "No value is given where the far atoms' levels don't move as a lone hole would move them, so that its images can't be removed. That is so in PBEsol for Ge104 in the clean stack.", "No value is given where it wasn't run, as r²SCAN's hole had drawn electrons into an empty level. That is so in HSE06 for Ge90 in charge 0.", "No value is given where the hole pulls an empty level under the filled ones, and draws electrons into it, which sudden photoemission need not do. That is so in r²SCAN and PBEsol for Ge90 in charge 0."], "conventions": "A shift is positive where the binding energy is higher, and counts from a layer's mean line in the clean stack: Ge 2p from that of the Ge and O 1s from that of the amorphous GeO₂. A mean line is that of the layer's regular inner atoms, with their mean initial state and the mean screening of up to three of them. A shift's initial-state part is that of the core's Kohn–Sham level in the ground state, and its final-state part is the rest, which comes from how the hole is screened. Each binding energy is calculated as a difference from the same line in a gas, and put on an absolute scale by the measured O 1s at 539.9 eV in H₂O (as given in Huang, J. Chem. Theory Comput., 20, 7990, 2024). A shift uses no measured value. The valence edge of Ge is its bulk's, at the layer's middle in the clean stack, in each functional's own bands, and a crystal's includes spin–orbit coupling. Its distance from this cell's last filled level is our DFT code's, with r²SCAN's for PBEsol. A measurement from the Fermi level is higher by that level's height over the edge. An IAO charge is an atom's charge in our DFT code's intrinsic atomic orbitals, in HSE06, without the hole. Atoms keep their numbers in the clean stack. A depth counts from the plane that divides two layers, which an interface's own atoms can lie on either side of. Both interfaces are Ge(111) under GeO₂. Added atoms follow the last. A change is an atom's binding energy with the defect, less its own in the clean stack. Places in Å count from the defect's centre, with z across the layers. A size check is what a cell of twice the area, relaxed again, would add to a line's initial-state part, going by the potential at that atom in our DFT code's HSE06. The values don't include it.", "mean_lines_of_the_clean_stack": [{"line": "Ge 2p", "layer": "Ge", "inner_atoms": 54, "of_which_a_hole_counts_in_the_mean": 1, "shift_eV": "the zero", "Ge 2p binding energy from the valence edge of Ge, less that of gaseous GeH₄ from the vacuum, eV": {"HSE06": -7.52, "r²SCAN": -7.43, "PBEsol": -7.2}, "standard_deviation_of_their_initial_state_shifts_in_PBEsol_eV": 0.04, "slope_of_the_layer's_initial_state_shifts_along_z_in_PBEsol_eV_per_nm": -0.06, "part of the line that is screening by the other layers, in the continuum model, eV": 0.02}, {"line": "Ge 2p", "layer": "amorphous GeO₂", "inner_atoms": 13, "of_which_a_hole_counts_in_the_mean": 3, "shift_eV": {"HSE06": 2.26, "r²SCAN": 2.21, "PBEsol": 2.03}, "Ge 2p binding energy from the valence edge of Ge, less that of gaseous GeH₄ from the vacuum, eV": {"HSE06": -5.26, "r²SCAN": -5.22, "PBEsol": -5.17}, "standard_deviation_of_their_initial_state_shifts_in_PBEsol_eV": 0.13, "slope_of_the_layer's_initial_state_shifts_along_z_in_PBEsol_eV_per_nm": 0.29, "part of the line that is screening by the other layers, in the continuum model, eV": -0.28}, {"line": "O 1s", "layer": "amorphous GeO₂", "inner_atoms": 29, "of_which_a_hole_counts_in_the_mean": 3, "shift_eV": "the zero", "O 1s binding energy from the valence edge of Ge, eV": {"HSE06": 531.39, "r²SCAN": 531.59, "PBEsol": 531.78}, "standard_deviation_of_their_initial_state_shifts_in_PBEsol_eV": 0.15, "slope_of_the_layer's_initial_state_shifts_along_z_in_PBEsol_eV_per_nm": 0.29, "part of the line that is screening by the other layers, in the continuum model, eV": -0.21}], "the_same_atoms_in_the_clean_stack": [{"atom": "Ge90", "place": "1.0 Å into the Ge from interface 1", "bonds_angstrom": {"H91": 1.524, "Ge74": 2.422, "Ge76": 2.426, "Ge80": 2.439}, "iao_charge": 0.1, "Ge 2p shift, eV": {"HSE06": -0.11, "r²SCAN": -0.1, "PBEsol": -0.13}, "parts_of_PBEsol's_shift_eV": {"initial_state": -0.3, "final_state": 0.17}}, {"atom": "O129", "place": "0.5 Å into the amorphous GeO₂ from interface 1", "bonds_angstrom": {"Ge123": 1.727, "Ge87": 1.786}, "bond_angles_degrees": [136], "iao_charge": -0.83, "O 1s shift, eV": {"HSE06": -0.95, "r²SCAN": -0.93, "PBEsol": -0.88}, "parts_of_PBEsol's_shift_eV": {"initial_state": -0.16, "final_state": -0.72}}], "with_the_defect": [{"charge": "0", "net_spin_moment_mu_B": 1, "hirshfeld_spins_in_dft's_HSE06": {"Ge90": 0.52}, "Fermi levels at which our DFT code's HSE06 has it lowest of the charges that stayed at the defect, in eV over the valence edge of Ge where that layer comes nearest, in a gap of 0.67 eV": [0.0, 0.13], "place": "1.0 Å into the Ge from interface 1", "atoms_with_a_hole": [{"atom": "Ge90", "which": "0.0 Å from the defect's centre", "place": "1.0 Å into the Ge from interface 1", "bonds_angstrom": {"Ge76": 2.427, "Ge74": 2.431, "Ge80": 2.45}, "bond_angles_degrees": [108, 109, 112], "iao_charge": 0.07, "size_check_eV": 0.0}, {"atom": "O129", "which": "3.6 Å from the defect's centre", "place": "0.5 Å into the amorphous GeO₂ from interface 1", "bonds_angstrom": {"Ge123": 1.727, "Ge87": 1.787}, "bond_angles_degrees": [136], "iao_charge": -0.83, "O 1s shift, eV": {"HSE06": -0.96, "r²SCAN": -0.94, "PBEsol": -0.9}, "parts_of_PBEsol's_shift_eV": {"initial_state": -0.15, "final_state": -0.75}, "change_eV": {"HSE06": -0.01, "r²SCAN": -0.01, "PBEsol": -0.01}, "parts_of_PBEsol's_change_eV": {"initial_state": 0.01, "final_state": -0.02}, "size_check_eV": 0.0}], "near_atoms_angstrom": {"Ge90": [0.0, 0.0, 0.0], "Ge76": [-2.05, 1.12, -0.67], "Ge74": [0.02, -2.21, -1.01], "Ge80": [1.99, 1.22, -0.74], "O148": [-1.73, 0.81, 2.76], "O129": [1.88, -2.69, 1.47], "Ge87": [2.02, -3.29, -0.21], "Ge67": [-2.01, 1.18, -3.18], "Ge88": [-1.89, 3.48, 0.01], "Ge86": [3.98, 0.08, 0.09], "Ge83": [-1.83, -3.54, -0.12], "O187": [0.53, -0.39, 3.95], "Ge71": [2.04, 1.23, -3.22], "O166": [-1.7, -1.93, 3.1], "Ge116": [-1.2, -0.45, 3.85], "Ge65": [0.02, -2.25, -3.42], "Ge84": [-4.11, -0.09, 0.17]}, "PBEsol's initial-state changes of the near atoms' lines, with no hole, eV": {"Ge90 2p": 0.05, "Ge76 2p": -0.01, "Ge74 2p": 0.01, "Ge80 2p": 0.01, "O148 1s": 0.06, "O129 1s": 0.01, "Ge87 2p": 0.0, "Ge67 2p": 0.0, "Ge88 2p": -0.01, "Ge86 2p": 0.0, "Ge83 2p": 0.0, "O187 1s": -0.01, "Ge71 2p": 0.01, "O166 1s": 0.01, "Ge116 2p": 0.01, "Ge65 2p": 0.02, "Ge84 2p": -0.01}}, {"charge": "−1", "net_spin_moment_mu_B": 0, "Fermi levels at which our DFT code's HSE06 has it lowest of the charges that stayed at the defect, in eV over the valence edge of Ge where that layer comes nearest, in a gap of 0.67 eV": [0.13, 0.67], "place": "0.5 Å into the Ge from interface 1", "atoms_with_a_hole": [{"atom": "Ge90", "which": "0.0 Å from the defect's centre", "place": "0.5 Å into the Ge from interface 1", "bonds_angstrom": {"Ge74": 2.482, "Ge76": 2.484, "Ge80": 2.499}, "bond_angles_degrees": [95, 97, 99], "iao_charge": -0.07, "Ge 2p shift, eV": {"HSE06": -1.17, "r²SCAN": -1.14, "PBEsol": -0.99}, "parts_of_PBEsol's_shift_eV": {"initial_state": -1.06, "final_state": 0.07}, "change_eV": {"HSE06": -1.06, "r²SCAN": -1.04, "PBEsol": -0.87}, "parts_of_PBEsol's_change_eV": {"initial_state": -0.76, "final_state": -0.11}, "size_check_eV": 0.02}, {"atom": "O129", "which": "3.4 Å from the defect's centre", "place": "0.5 Å into the amorphous GeO₂ from interface 1", "bonds_angstrom": {"Ge123": 1.719, "Ge87": 1.793}, "bond_angles_degrees": [138], "iao_charge": -0.83, "O 1s shift, eV": {"HSE06": -1.27, "r²SCAN": -1.23, "PBEsol": -1.13}, "parts_of_PBEsol's_shift_eV": {"initial_state": -0.39, "final_state": -0.74}, "change_eV": {"HSE06": -0.32, "r²SCAN": -0.3, "PBEsol": -0.24}, "parts_of_PBEsol's_change_eV": {"initial_state": -0.24, "final_state": 0.0}, "size_check_eV": 0.01}], "near_atoms_angstrom": {"Ge90": [0.0, 0.0, 0.0], "Ge74": [-0.02, -2.02, -1.44], "Ge76": [-1.94, 1.08, -1.1], "Ge80": [1.83, 1.21, -1.19], "O148": [-1.83, 0.86, 2.4], "O129": [1.86, -2.67, 0.99], "O187": [0.46, -0.36, 3.61], "Ge116": [-1.27, -0.41, 3.44], "O166": [-1.76, -1.89, 2.7], "Ge87": [1.94, -3.24, -0.71], "Ge86": [3.91, 0.17, -0.42], "Ge83": [-1.82, -3.47, -0.62], "Ge88": [-1.92, 3.47, -0.48], "O178": [-1.64, 3.51, 1.3], "Ge84": [-4.11, -0.02, -0.32], "Ge89": [2.1, 3.58, -0.58], "O135": [2.83, 1.05, 3.02]}, "PBEsol's initial-state changes of the near atoms' lines, with no hole, eV": {"Ge90 2p": -0.76, "Ge74 2p": -0.41, "Ge76 2p": -0.43, "Ge80 2p": -0.41, "O148 1s": -0.19, "O129 1s": -0.24, "O187 1s": -0.21, "Ge116 2p": -0.2, "O166 1s": -0.19, "Ge87 2p": -0.28, "Ge86 2p": -0.27, "Ge83 2p": -0.27, "Ge88 2p": -0.26, "O178 1s": -0.21, "Ge84 2p": -0.28, "Ge89 2p": -0.26, "O135 1s": -0.23}}], "agreement_of_the_functionals_on_the_changes": {"margin": 0.1, "all methods": {"on_each_atom's_sign": {"agree": 2, "disagree": 0, "too_close_to_tell": 1}, "on_each_pair's_order": {"agree": 3, "disagree": 0}}, "r²SCAN against HSE06": {"on_each_atom's_sign": {"agree": 2, "disagree": 0, "too_close_to_tell": 1}, "on_each_pair's_order": {"agree": 3, "disagree": 0}, "mean_difference": 0.0133, "mean_absolute_difference_as_percent_of_the_mean_size": 2.9, "mean_absolute_difference_in_changes_between_atoms_as_percent_of_their_mean_size": 1.9}, "PBEsol against HSE06": {"on_each_atom's_sign": {"agree": 2, "disagree": 0, "too_close_to_tell": 1}, "on_each_pair's_order": {"agree": 3, "disagree": 0}, "mean_difference": 0.09, "mean_absolute_difference_as_percent_of_the_mean_size": 19.4, "mean_absolute_difference_in_changes_between_atoms_as_percent_of_their_mean_size": 18.1}}, "median minutes for one hole on 32 CPUs, with each functional starting from the last one's orbitals": {"PBEsol": 6.1, "r²SCAN": 8.6, "HSE06": 51.8}, "run_times": ["single points of the ground state in VASP, in PBEsol, then r²SCAN, then HSE06, 3 runs (186 to 187 atoms): 4,491 to 9,186 s each on 32 vCPUs (AMD EPYC, Intel Xeon).", "single points with a core hole in VASP, in PBEsol, then r²SCAN, then HSE06, 12 runs (186 to 187 atoms): 2,456 to 8,813 s each on 32 vCPUs (AMD EPYC, Intel Xeon).", "single points with a core hole in VASP, in PBEsol, then r²SCAN (186 atoms): 1,299 s on 32 vCPUs (AMD EPYC)."]}